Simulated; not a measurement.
{"formula": "YbSe", "space_group": "Fm-3m", "property": "relaxed structure and ground state", "method": {"name": "AM05", "program": "VASP 6.6.1", "in_general": "The crystal is relaxed with density functional theory in VASP, a plane-wave PAW code, using AM05, a GGA functional, with spin. DFT starts from a learned potential's guess (PET-MAD or PET-OMat) where that lies near the starting structure, and from the starting structure too where the guess goes far. A few collinear magnetic orders are tried wherever a moment survives, and the relaxation keeps the starting symmetry unless such an order lowers it. All this is at 0 K, for perfectly ordered crystals, without zero-point energy, spin–orbit coupling, a Hubbard U or long-range dispersion forces. VASP gives the energies, forces and stresses, and our own optimiser moves the atoms and the cell, with the stress corrected for the finite cutoff."}, "notes": ["Yb's 4f electrons are in the valence. Functionals often place such levels poorly, and we haven't tested AM05 on them."], "values": {"volume_Å3_per_atom": 23.61, "density_g_per_cm3": 8.86, "formation_energy_eV_per_atom": -1.945, "band_gap_eV": 0.0, "magnetic_order": "none"}, "structure": {"cell": {"a": 5.738}, "sites": [["Yb", "4a", 0, 0, 0], ["Se", "4b", 0.5, 0.5, 0.5]], "relaxed_in": "AM05", "starting_structure": "a measured one from the Crystallography Open Database", "before_relaxation": {"space_group": "Fm-3m", "cell": {"a": 5.867}, "sites": [["Yb", "4a", 0, 0, 0], ["Se", "4b", 0.5, 0.5, 0.5]]}}, "measured": ["Measured at an unlisted temperature: a = 5.867 Å (Wyckoff, Crystal Structures, volume 1, 1963; COD 9008774). The relaxed volume is 6.5% smaller."], "notes_on_the_results": {"notes": ["Relaxed YbSe: space group Fm-3m, 2 atoms in the primitive cell, 23.61 Å³ per atom, 8.86 g/cm³", "Neighbours: Yb has 6 Se at 2.87 Å [YbSe₆ octahedron]. Se has 6 Yb at 2.87 Å.", "Formation energy: −1.945 eV per atom, from fcc Yb (space group Fm-3m) and trigonal Se (space group P3_121).", "Magnetism: no moments. No lower state came from starting with parallel spins.", "Band gap (AM05): none, so it is a metal. The density of states at the Fermi level, averaged over about 0.1 eV, is 0.53 per eV per atom."]}, "run_times": {"this_calculation": ["VASP, AM05 single point, 3 runs (2 atoms, light settings): from 14 s (5×5×5 k-mesh, spin-polarised) to 26 s (1,024 k-points) on 16 vCPUs, summing to 55 s.", "The learned potential PET-OMat, finite-difference Hessian to precondition DFT's relaxation, 2 runs (2 atoms): 7 to 8 s each on 4 vCPUs (AMD EPYC).", "VASP, AM05 relaxation, 2 runs (2 atoms): 42 s (13×13×13 k-mesh, 3 steps) and 77 s (1,024 k-points, 4 steps) on 16 vCPUs.", "VASP, AM05 single point with band energies (2 atoms, 1,024 k-points, bands at 96 k-points): 20 s on 16 vCPUs (Intel Xeon).", "Together these used 53 vCPU-minutes."]}}